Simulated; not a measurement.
{"formula": "Sc2HfZn5", "space_group": "I4/mmm", "property": "magnetic ground state among collinear orders", "method": {"name": "r²SCAN", "program": "dft", "known_error": "On metals with no moment on V to Ni or in an f shell in our tests, it told rightly whether a magnet has a net moment or is an antiferromagnet in 4 of 7, gave moments to 7 of 18 that have no magnetic order, and made weak magnets' moments several times too large. Its competing phases and elements may have used any of our builds. Put on one zero, their energies agreed within 0.13 meV per atom in nine of ten, but about one magnetic run in fifty ended in another state."}, "notes": ["The moments are spins alone, and a site's is that within a sphere whose radius is about 0.4 of its atom's shortest bond.", "The values with spin–orbit coupling rest on a further run, with no atom moved and the spins started along c. All the others leave it out.", "The polarisation is averaged over about 0.1 eV."], "caution": "Some of these results are doubtful; see the notes after them.", "values": {"magnetic_order": "ferromagnetic", "kind_of_order_is_decided_in_this_method": false, "net_moment_μB_per_formula_unit": 0.53, "magnetisation_T": 0.045, "site_moments_μB": {"Sc": 0.17}, "spin_polarisation_at_fermi_level_percent": 45, "with_spin_orbit": {"net_spin_moment_μB_per_formula_unit": 0.39}, "without_it_on_the_same_k_points": {"net_spin_moment_μB_per_formula_unit": 0.38}, "list_of_orders": [{"order": "parallel spins", "energy_meV_per_magnetic_atom": 0}, {"order": "no moments", "energy_meV_per_magnetic_atom": 4.9}]}, "structure": {"cell": {"a": 4.512, "c": 13.309}, "sites": [["Sc", "4e", 0, 0, 0.2586], ["Hf", "2a", 0, 0, 0], ["Zn", "2b", 0, 0, 0.5], ["Zn", "8g", 0, 0.5, 0.1172]], "relaxed_in": "r²SCAN", "starting_structure": "a calculated one from the Alexandria database"}, "ground_state": {"method": "r²SCAN", "program": "dft", "energy_above_hull_meV_per_atom": 78}, "notes_on_the_results": {"notes": ["By their coarse meshes of k-points, the list's energies can be several meV off.", "The magnetic order is undecided, since a rougher run with opposed spins, which are slight within the atomic spheres, ended near or below parallel spins and wasn't followed up. The values are for the lowest of the other states. DFT often gives a metal weak moments that the real one lacks, so this one's may not be real.", "No state is clearly lower than this one, of those found from ten collinear starts. The list's distances and energies, per Sc, are from rougher runs with fewer k-points, on the structure relaxed from parallel spins. With the two compared states relaxed and with the full k-points, the best other state lies 6.9 meV per Sc higher. One rougher run, whose opposed spins are slight within the atomic spheres, ended 3.9 meV per Sc above parallel spins, and isn't counted among the other states. So parallel spins may lead by less or not at all.", "Its states at the Fermi level have no value with spin–orbit coupling, since the ground state and the further runs with it and without it don't all have the same net moment, which may or may not be the coupling's doing."]}}